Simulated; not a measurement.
{"formula": "Tl3LaCe2Se6", "space_group": "C2/m", "property": "orbital make-up of the electronic states", "method": {"name": "r²SCAN+rVV10, with Löwdin's projections of the states", "program": "our DFT code", "known_error": "In our tests on 61 crystals, our DFT code and VASP agreed within 0.05 eV on a centre and 1 point on a share nine times in ten, but another choice of orbitals often changes a share by 10 to 60% of itself, and typically moves a centre by 0.1 eV, or by 0.3 for an early metal's d and 0.7 for a metal's p."}, "notes": ["Our DFT code projects the states on free atoms' orbitals, made orthogonal by Löwdin's method, and our own script averages over energy, so counts and shares are approximate.", "A shell's centre is the mean energy of the middle 80% of its filled states, over all its element's atoms, and its marks are the means around their 10% and 90% points. Its count includes its share of the bonds, so a formally empty shell has one too.", "Energies are from the valence-band top, and states are counted down to −12 eV, or −17 for Tl 6s, Tl 6p, La 5d, Ce 5d and Se 4p. A shell may have gaps between its marks, so its centre is a mean and needn't be a level. Weight in a distant band can pull a mark far out, and the centre too.", "The shares of the highest filled and the lowest empty state are means over any states that are degenerate with them. Those within 0.3 eV can differ, since a flatter band nearby can outweigh that state.", "The rest of the states lies in shells that aren't named, such as most elements' outer s, or in no orbital, as between the atoms. Most metals' empty p shells aren't projected on, so their neighbours' counts and shares take in part of that weight.", "The d shells of La and Ce are wide enough to take in part of the neighbours' states, so their weight in the filled states can be too high.", "The f shell of La is empty in the free atom, so its count is mixed in from other states, and its weight in the filled states depends much on the projection.", "These states are calculated without spin–orbit coupling, which would split Ce 4f, Se 4p and Tl 6p, and could mix or swap the make-up of the band edges.", "The remaining notes are on the crystal's structure and ground state.", "r²SCAN leaves the 4f electron of trivalent Ce at the Fermi level, which can make an insulator a metal. A partly filled 4f shell has several states in r²SCAN, and a calculation can end in one that is up to 0.1 eV per atom above the lowest.", "With spin–orbit coupling a gap in r²SCAN+rVV10 is usually too narrow, so it needn't be nearer the real one than the gap without.", "r²SCAN+rVV10 can choose the wrong magnetic order, or give one to a crystal that really has none."], "caution": "The crystal's structure or ground state is in some doubt; see the notes after the results.", "structure": {"cell": {"a": 7.539, "b": 13.059, "c": 8.018, "beta": 108.28}, "sites": [["Tl", "2a", 0, 0, 0], ["Tl", "4g", 0, 0.3337, 0], ["La", "2d", 0, 0.5, 0.5], ["Ce", "4h", 0, 0.1667, 0.5], ["Se", "4i", 0.2349, 0, 0.713], ["Se", "8j", 0.2394, 0.3319, 0.7138]], "relaxed_in": "r²SCAN+rVV10", "starting_structure": "a calculated one from the Alexandria database"}, "values": {"filled_shells": {"Tl 6s": {"electrons_per_atom": 1.9, "centre_eV": -5.11, "lower_mark_eV": -6.3, "upper_mark_eV": -1.7}, "Tl 6p": {"electrons_per_atom": 0.9, "centre_eV": null, "lower_mark_eV": null, "upper_mark_eV": -2.3}, "La 5d": {"electrons_per_atom": 1.7, "centre_eV": null, "lower_mark_eV": null, "upper_mark_eV": -1.9}, "La 4f": {"electrons_per_atom": 0.2, "centre_eV": -2.11, "lower_mark_eV": -3.2, "upper_mark_eV": -1.4}, "Ce 5d": {"electrons_per_atom": 1.7, "centre_eV": null, "lower_mark_eV": null, "upper_mark_eV": -1.9}, "Ce 4f": {"electrons_per_atom": 1.2, "centre_eV": -0.19, "lower_mark_eV": -2.0, "upper_mark_eV": 0.0}, "Se 4p": {"electrons_per_atom": 4.6, "centre_eV": -2.7, "lower_mark_eV": -4.1, "upper_mark_eV": -1.7}}, "shares_within_0.3_eV_of_the_valence_band_top_percent": {"Ce 4f": 99}, "shares_within_0.3_eV_of_the_conduction_band_bottom_percent": {"Ce 4f": 88, "La 5d": 3, "Ce 5d": 3, "Tl 6p": 3, "Se 4p": 2, "La 4f": 1, "the rest": 1}, "shares_of_the_highest_filled_state_percent": {"Ce 4f": 99}, "shares_of_the_lowest_empty_state_percent": {"Ce 4f": 84, "La 5d": 5, "Tl 6p": 4, "Ce 5d": 4, "Se 4p": 1, "La 4f": 1, "the rest": 2}}, "ground_state": {"method": "r²SCAN+rVV10", "program": "our DFT code", "energy_above_hull_meV_per_atom": 0, "magnetic_order": "antiferromagnetic"}, "notes_on_the_results": {"notes": ["Part of Tl 6p lies far down, among the s bands, which pull its lower mark down to −12.8 eV, and can pull its centre too, which comes out at −4.45 eV, so neither is given as a value.", "Part of La 5d lies far down, among the s bands, which pull its lower mark down to −11.5 eV, and can pull its centre too, which comes out at −3.68 eV, so neither is given as a value.", "Part of Ce 5d lies far down, among the s bands, which pull its lower mark down to −11.5 eV, and can pull its centre too, which comes out at −3.68 eV, so neither is given as a value.", "The remaining notes are on the crystal's structure and ground state.", "Beside the open 4f shell of trivalent Ce, the gap in r²SCAN+rVV10 usually opens at the 4f levels, and one of this size was typically a third of HSE06's in our tests."]}, "run_times": {"this_property": ["Our DFT code, r²SCAN+rVV10 single point with density of states (12 atoms, 4×4×4 k-mesh, 648-point k-mesh for the density of states, spin-polarised): 8.8 min on 16 vCPUs (Intel Xeon)."]}}